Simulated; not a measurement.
{"material": "amorphous B₅₀Mg₄₀Si₁₀ oxide", "nominal_atomic_percent": {"B": 21.28, "Mg": 17.02, "O": 57.45, "Si": 4.26}, "how_its_cells_were_made": "The learned potential PET-MAD-S 1.6 cooled 6 melts of about 99 atoms (starting temperature 2900 to 3100 K) at 79 to 86 K/ps, with its pressure corrected to DFT's, to 45% of their starting temperature, and then to 300 K in a few ps. VASP, in r²SCAN+rVV10 without spin, then relaxed each glass's atoms and volume at 0 K. Springs kept the hot anions from pairing. So fast a quench leaves more disorder than a real glass has, and the composition may really crystallise or unmix.", "caution": "Some of these results are doubtful; see the notes after them.", "cell": "Number 6 of 6. One cell's values scatter about the glass's.", "atoms_in_the_cell": {"B": 20, "Mg": 17, "O": 55, "Si": 4}, "structure": {"method": "A learned potential's quench, last relaxed in r²SCAN+rVV10 by our DFT code.", "cubic_cell_side_angstrom": 10.256, "positions_angstrom": {"B": [[5.38, 8.64, 1.75], [8.96, 5.43, 0.66], [0.47, 7.53, 3.74], [6.53, 1.94, 9.41], [2.52, 5.28, 0.42], [7.32, 8.55, 5.72], [2.28, 4.59, 5.05], [6.8, 9.58, 0.61], [0.49, 1.21, 7.25], [6.57, 1.87, 4.07], [0.53, 5.94, 9.3], [1.1, 2.04, 9.59], [4.54, 6.18, 8.71], [9.73, 9.82, 3.31], [4.24, 1.27, 3.56], [8.82, 6.46, 4.87], [1.47, 9.64, 0.19], [6.76, 5.39, 3.99], [7.98, 1.0, 2.19], [4.02, 1.3, 6.98]], "Mg": [[3.35, 6.63, 3.31], [3.75, 3.22, 9.04], [7.16, 3.52, 1.8], [3.27, 7.83, 0.5], [4.72, 9.29, 5.15], [3.86, 0.94, 0.63], [6.7, 7.2, 9.95], [0.4, 5.23, 6.38], [6.78, 4.56, 9.07], [6.09, 10.07, 8.15], [2.16, 9.63, 3.04], [8.06, 2.12, 6.74], [2.87, 3.55, 2.41], [8.7, 7.59, 7.6], [8.95, 0.11, 9.47], [0.41, 2.16, 4.47], [7.75, 8.22, 3.24]], "O": [[2.4, 1.73, 9.67], [3.87, 1.88, 2.4], [9.75, 8.4, 3.22], [7.89, 6.26, 3.77], [1.49, 0.25, 7.09], [0.26, 10.12, 0.38], [3.03, 4.75, 3.95], [7.31, 3.8, 7.34], [2.35, 5.58, 6.09], [7.69, 5.66, 0.24], [6.52, 8.78, 4.64], [4.03, 6.88, 7.65], [6.24, 4.7, 3.0], [10.06, 6.1, 0.23], [3.85, 7.55, 5.13], [4.4, 7.99, 2.31], [4.85, 4.86, 8.7], [8.43, 10.2, 3.11], [7.55, 2.11, 4.91], [6.9, 2.99, 10.19], [1.74, 7.78, 3.51], [6.77, 1.67, 2.68], [7.16, 9.02, 6.95], [6.29, 5.38, 5.32], [0.22, 1.66, 8.55], [9.11, 4.41, 1.59], [7.16, 6.29, 7.84], [9.95, 1.65, 6.28], [3.14, 4.08, 0.53], [7.7, 0.35, 0.9], [2.58, 6.23, 1.38], [5.23, 1.73, 4.43], [5.2, 1.51, 9.39], [0.98, 3.06, 2.74], [8.75, 5.39, 5.86], [1.79, 7.96, 6.83], [1.86, 5.57, 9.43], [0.52, 0.3, 3.65], [0.44, 2.95, 0.14], [6.75, 8.28, 1.58], [7.41, 1.29, 8.51], [8.96, 2.01, 2.0], [5.32, 9.78, 0.95], [1.28, 3.73, 5.34], [7.07, 9.06, 9.58], [9.85, 9.05, 8.1], [2.52, 9.65, 1.11], [3.63, 0.13, 3.99], [8.49, 7.74, 5.57], [3.6, 2.45, 7.15], [4.55, 0.12, 6.87], [10.23, 6.49, 4.5], [4.8, 6.98, 9.82], [10.19, 6.1, 8.09], [1.93, 8.89, 9.29]], "Si": [[3.06, 7.01, 6.39], [10.1, 3.07, 1.63], [7.27, 5.21, 6.6], [1.18, 9.07, 7.82]]}}, "density": {"method": "The volume that VASP's r²SCAN+rVV10 gave after the learned potential's quench.", "known_error": "It was 4% from the measured density (root mean square) in 45 oxide glasses and dense films.", "g_per_cm3": 2.5}, "thermal_conductivity": {"method": "Calculated by the harmonic theory of Allen and Feldman, in r²SCAN+rVV10 without spin, by our plane-wave PAW DFT code. That relaxed the cell's atoms again at its volume, to 0.003 eV/Å, and found its force constants by perturbation theory, at 500 eV and Γ. They were interpolated to 4×4×4 wavevectors, with the long-ranged forces of the Born charges. A mode's diffusivity sums its couplings to the others by the heat flux, and we gave that sum's delta function a Gaussian's standard deviation of 1.6 meV, which is four spacings of the lower half of the modes. The modes have Bose–Einstein statistics, and the structure is frozen at every temperature. Anharmonicity, the long free paths of sound waves, any electrons' heat and a film's interfaces are left out.", "known_error": "It usually reads low, and it failed its check on films. For about 55 bulk oxide glasses at room temperature, it gave a median 0.8 of the measured value, and 0.65 to 1.1 for eight in ten. About a quarter of those were measured as diffusivities, which we multiplied by our own heat capacities. For 19 oxide and nitride films the median was 0.8 too, but that range was 0.5 to 1.6, and it predicted the changes between one laboratory's films no better than assuming none. In–Zn and In–Ga–Zn oxides read 0.45 to 0.75, and no oxide of Hf or Zr could be checked. Other temperatures are nearly unchecked, and the cold values can be much lower still, as Si₃N₄'s was at 100 K.", "at_300_k_w_per_m_k": 0.87, "along_x_y_and_z_at_300_k_w_per_m_k": [0.786, 0.877, 0.945], "by_temperature_w_per_m_k": {"100 K": 0.445, "150 K": 0.62, "200 K": 0.736, "250 K": 0.814, "300 K": 0.87, "400 K": 0.943, "500 K": 0.989, "600 K": 1.02}}, "dielectric_response": {"method": "Perturbation theory in r²SCAN+rVV10 by our DFT code, on a shifted 2×2×2 mesh, with the ions' part from the harmonic modes at Γ. One soft mode can dominate that part in a cell.", "known_error": "These weren't themselves checked against measurements. In 356 oxide cells both constants were a median 2% above those of a method in VASP, whose static constant erred by about 25% against measured oxides. That one was 1.6 to 1.8 times too high for five of nine films with much La or Zr, and only 0.4 to 0.6 of the four highest measured constants, those of Nb₂O₅, SrTa₂O₆, LaLuO₃ and a bismuth borate.", "electronic_dielectric_constant": 2.46, "static_dielectric_constant": 6.79, "mean_born_charges_e": {"B": 2.09, "Mg": 2.03, "O": -1.62, "Si": 3.11}}, "notes_on_the_results": {"caution": ["In this cell, as last relaxed in r²SCAN+rVV10 by our DFT code, boron has only two neighbours within 2 Å at 1 of 20 sites. The learned potential's fast quench often leaves such atoms, which a real glass needn't have. In r²SCAN+rVV10, cells with them typically have a harmonic mode at 1,800 to 2,100 cm⁻¹, which cells without them lack."]}, "run_times": ["r²SCAN+rVV10 relaxation, perturbation theory with a field and Allen–Feldman sums in our DFT code (96 atoms): 311 s on 16 vCPUs (AMD EPYC)."]}